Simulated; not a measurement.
{"formula": "Sn5AsSe4", "space_group": "I4/m", "property": "relaxed structure and formation energy", "method": {"name": "r²SCAN+rVV10", "program": "dft"}, "notes": ["A learned potential took the relaxation's first steps, and DFT finished it. No distortion of lower symmetry was looked for, except any that an order of spins or orbitals brings, so the crystal may be unstable against one.", "The values with spin–orbit coupling rest on a further run, with no atom moved. All the others leave it out.", "The hull is built from a list of measured and predicted phases of these elements, in the same method. Most of those were relaxed by a learned potential and then loosely by DFT, which in a few left the potential's cell as it was.", "The states at the Fermi level are averaged over about 0.1 eV.", "A label such as Sn1 counts that element's sites, in the structure's order.", "The formation energy is relative to grey Sn, grey As and trigonal Se.", "Our list of phases has no other structure of this formula, so none was compared."], "values": {"formation_energy_eV_per_atom": -0.351, "energy_above_hull_meV_per_atom": 50, "cohesive_energy_eV_per_atom": 3.47, "band_gap_eV": 0.0, "states_at_fermi_level_per_eV_per_atom": 0.3, "unenhanced_sommerfeld_coefficient_mJ_per_K2_per_mol_of_atoms": 0.7, "density_g_per_cm3": 6.29, "volume_Å3_per_atom": 25.99, "magnetic_order": "none", "formation_energy_with_spin_orbit_eV_per_atom": -0.342, "band_gap_with_spin_orbit_eV": 0.0, "states_at_fermi_level_with_spin_orbit_per_eV_per_atom": 0.3, "dimensions_of_bonding": 3, "is_polar": false, "nearest_neighbours_Å": {"Sn–As": 2.87, "Sn–Se": 2.94}, "neighbours": {"Sn1": "2 As at 2.95 Å and 4 Se at 2.96 Å [SnAs₂Se₄ octahedron]", "Sn2": "1 As at 2.87 Å and 5 Se at 2.94 to 3.09 Å [SnAsSe₅ octahedron]", "As": "6 Sn (4 at 2.87 and 2 at 2.95 Å)", "Se": "6 Sn at 2.94 to 3.09 Å"}, "lowest_mixture_of_other_formulas": [{"formula": "SnSe", "space_group": "Pnma", "share_of_atoms": 0.8, "formation_energy_eV_per_atom": -0.478, "structure_is_from": "the Materials Project"}, {"formula": "SnAs", "space_group": "I4mm", "share_of_atoms": 0.2, "formation_energy_eV_per_atom": -0.094, "structure_is_by_analogy": true}], "energy_above_that_mixture_meV_per_atom": 50}, "structure": {"cell": {"a": 9.389, "c": 5.896}, "sites": [["Sn", "2a", 0, 0, 0], ["Sn", "8h", 0.2102, 0.4019, 0], ["As", "2b", 0, 0, 0.5], ["Se", "8h", 0.1016, 0.702, 0]], "relaxed_in": "r²SCAN+rVV10", "before_relaxation": {"source": "a calculated one from the Alexandria database", "space_group": "I4/m", "cell": {"a": 9.513, "c": 5.962}, "sites": [["Sn", "2a", 0, 0, 0], ["Sn", "8h", 0.2098, 0.4015, 0], ["As", "2b", 0, 0, 0.5], ["Se", "8h", 0.102, 0.7018, 0]]}}, "notes_on_the_results": {"notes": ["Through its 2 As and 4 Se, Sn1 shares edges with 12 Sn, and corners with 6 Sn (Sn–As/Se–Sn 179 to 180°). Through its 1 As and 5 Se, Sn2 shares edges with 12 Sn, and corners with 6 Sn (Sn–As/Se–Sn 177 to 180°).", "No lower state came from starting with parallel or opposed spins."], "on_the_method": {"known_error": "On compounds with a large volume per atom in our tests, it missed measured formation enthalpies by 0.06 eV per atom and volumes by 1.7% on average. Its competing phases and elements may have used any of our builds. Put on one zero, their energies agreed within 0.13 meV per atom in nine of ten, but about one magnetic run in fifty ended in another state."}}, "run_times": {"relaxation_and_ground_state": ["The learned potential PET-MAD, first guess at the structure, which DFT may not use (10 atoms): 14 s on 4 vCPUs (AMD EPYC).", "r²SCAN+rVV10 single point, 3 runs (10 atoms): from 11 s (160 k-points, light settings) to 13 s (192 k-points, light settings) on 4 vCPUs (AMD EPYC), summing to 36 s.", "r²SCAN+rVV10 single point, 6 runs: from 8 s (10 atoms, 160 k-points, spin-polarised, light settings) to 29 s (20 atoms, 96 k-points, spin-polarised, light settings) on 16 vCPUs (AMD EPYC), summing to 82 s.", "r²SCAN+rVV10 relaxation (10 atoms, 160 k-points, 6 steps): 12 s on 16 vCPUs (AMD EPYC).", "r²SCAN+rVV10 single point with band energies (10 atoms, 180 k-points, bands at 125 k-points): 8 s on 16 vCPUs (AMD EPYC).", "r²SCAN+rVV10 single point with density of states (10 atoms, 81 k-points, 648-point k-mesh for the density of states): 8 s on 16 vCPUs (AMD EPYC).", "r²SCAN+rVV10+SOC single point with density of states (10 atoms, 81 k-points, 648-point k-mesh for the density of states): 25 s on 16 vCPUs (AMD EPYC).", "Together these used 39 vCPU-minutes."]}}